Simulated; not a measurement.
{"formula": "BaLaCuSe3", "space_group": "Pnma", "property": "dielectric response", "method": {"name": "r²SCAN perturbation theory for the field, and r²SCAN+rVV10 finite displacements for the vibrations, at 0 K", "program": "dft"}, "notes": ["In our tests on crystals that have gaps under 1.5 eV and no Pb or Bi, the electronic permittivity was up to 40% off.", "Our six compounds of Cu had electronic permittivities 15 to 38% too high.", "The indices and the reflectance, at normal incidence, hold well below the gap and above the vibrations, and the polarisability is by Clausius and Mossotti's relation. A single permittivity is a mean over directions, and the single index and the reflectance follow from the mean electronic permittivity. The principal indices are listed lowest first, and the birefringence is their spread.", "Tensors have x along a and y in the plane of a and b, and a Born tensor is that of the atom at its site's listed position, with a row for each direction of the field. An element's sites are numbered in the structure's order.", "The listed frequencies are harmonic, at Γ and transverse, with each degenerate set given once. Stability away from Γ wasn't calculated.", "The remaining notes are on the crystal's structure and ground state.", "r²SCAN+rVV10 puts Cu's and Ag's filled d levels too high, so such a compound's gap is typically 0.6 to 1.1 eV too narrow, and can close."], "caution": "Some of these results are doubtful; see the notes after them.", "values": {"static_permittivity": 13.7, "electronic_permittivity": 6.6, "ionic_permittivity": 7.06, "refractive_index": 2.57, "principal_refractive_indices": [2.455, 2.622, 2.626], "birefringence": 0.171, "reflectance_below_the_gap": 0.193, "electronic_polarisability_Å3_per_formula_unit": 25.7, "static_permittivity_tensor": [[14.7, 0, 0], [0, 14.1, 0], [0, 0, 12.2]], "electronic_permittivity_tensor": [[6.87, 0, 0], [0, 6.9, 0], [0, 0, 6.03]], "born_charges_e": [{"site": "Ba", "mean": 2.87, "tensor": [[2.45, 0, -0.02], [0, 2.71, 0], [-0.18, 0, 3.46]]}, {"site": "La", "mean": 3.89, "tensor": [[4.82, 0, -0.61], [0, 4.33, 0], [-0.37, 0, 2.53]]}, {"site": "Cu", "mean": 0.49, "tensor": [[0.36, 0, 0.05], [0, 0.67, 0], [0.03, 0, 0.42]]}, {"site": "Se1", "mean": -2.38, "tensor": [[-2.15, 0, -0.62], [0, -2.82, 0], [-0.44, 0, -2.15]]}, {"site": "Se2", "mean": -2.42, "tensor": [[-3.15, 0, 0.03], [0, -2.17, 0], [0.06, 0, -1.93]]}, {"site": "Se3", "mean": -2.46, "tensor": [[-2.32, 0, 0.38], [0, -2.72, 0], [0.12, 0, -2.33]]}], "infrared_active_frequencies_cm-1": [49, 60, 68, 69, 76, 86, 88, 89, 93, 97, 106, 121, 127, 131, 143, 143, 147, 153, 154, 161, 165, 171, 172, 178, 180, 184, 187], "permittivity_that_each_adds": [0.12, 0.05, 0.05, 0.02, 0.19, 0.02, 0.84, 0.31, 0.01, 0.11, 0.85, 0.0, 0.61, 0.32, 0.0, 1.42, 0.59, 0.25, 0.24, 0.01, 0.04, 0.26, 0.31, 0.04, 0.34, 0.0, 0.05], "other_optical_frequencies_cm-1": [28, 36, 46, 52, 57, 57, 61, 62, 62, 63, 64, 70, 71, 79, 80, 88, 89, 91, 96, 108, 123, 128, 128, 132, 133, 135, 135, 143, 144, 144, 145, 145, 150, 155, 159, 172, 172, 175, 176, 186, 187, 196], "highest_polar_longitudinal_frequency_cm-1": 216}, "structure": {"cell": {"a": 11.218, "b": 4.275, "c": 13.792}, "sites": [["Ba", "4c", 0.2188, 0.25, 0.005], ["La", "4c", 0.4873, 0.25, 0.7655], ["Cu", "4c", 0.2623, 0.25, 0.2831], ["Se", "4c", 0.0965, 0.25, 0.399], ["Se", "4c", 0.2435, 0.25, 0.6821], ["Se", "4c", 0.4467, 0.25, 0.3795]], "relaxed_in": "r²SCAN+rVV10", "starting_structure": "a calculated one from the Materials Project"}, "ground_state": {"method": "r²SCAN+rVV10", "program": "dft", "energy_above_hull_meV_per_atom": 0, "magnetic_order": "none"}, "notes_on_the_results": {"notes": ["The least direct gap is only 1.39 eV in r²SCAN+rVV10, whose gaps are usually too narrow, so the electronic permittivity and the figures that grow with it may be too large. In our tests r²SCAN's ε∞ was 7% above measurement in GaAs, but 29% in Cu₂O, whose band edge has d states.", "Of the 7.06 that the ions add to the mean permittivity, 1.42 comes from the vibration at 143 cm⁻¹ (kinetic energy 68% Se and 29% La), 0.85 from that at 106 cm⁻¹ (64% Ba, 19% Se and 16% La) and 0.84 from that at 88 cm⁻¹ (36% Se, 32% Cu, 17% La and 15% Ba). The lowest vibration that adds 0.1 or more is at 49 cm⁻¹ (36% La, 35% Se and 25% Ba), and adds 0.12. The polar vibrations' mean frequency, weighted by what each adds and taken over inverse squares, is 112 cm⁻¹.", "The lowest optical vibration's kinetic energy is 41% Ba, 30% Se and 27% La, and the highest one's 56% Se, 32% La and 11% Cu.", "The structure's symmetry forbids piezoelectricity.", "The remaining notes are on the crystal's structure and ground state.", "An estimate puts this formula's other structure higher. It rests on a stored DFT result in the DFT code's r²SCAN, shifted by a fit to the scale of the DFT code's r²SCAN+rVV10. Only the shift depends on a structure that a learned potential relaxed."], "on_the_method": {"known_error": "In our tests against measurements, in r²SCAN, electronic permittivities over 5, in transition metals' compounds, were typically 16% too high (12 crystals), and static ones under 20 in those compounds were 13% off (10, mostly measured at room temperature)."}}, "run_times": {"this_property": ["r²SCAN+rVV10 finite-difference Γ-point phonons with their ground state (24 atoms, 40 k-points): 9.0 min on 16 vCPUs (AMD EPYC).", "r²SCAN DFPT permittivity and Born charges with their ground state (24 atoms, 40 k-points, further k-points of its own for the field's response): 3.4 min on 16 vCPUs (AMD EPYC).", "Together these used 3.3 vCPU-hours."]}}